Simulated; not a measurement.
{"formula": "Sr5Ca3Si4", "space_group": "Pm", "property": "band gap under pressure", "method": {"name": "r²SCAN, from cells of slightly less and more volume with the shape and atoms relaxed, at 0 K", "program": "dft", "known_error": "In our tests of r²SCAN on nine mostly stiff crystals without moments, the gap's dE/d ln V was on average 1.0 eV from the measured one and its dE/dP 7 meV per GPa, though a soft crystal's error per GPa can be many times that."}, "structure": {"cell": {"a": 8.112, "b": 4.983, "c": 9.218, "beta": 90.7}, "sites": [["Sr", "1a", 0, 0, 0], ["Sr", "1a", 0.1273, 0, 0.3999], ["Sr", "1a", 0.4943, 0, 0.1363], ["Sr", "1b", 0.4601, 0.5, 0.4981], ["Sr", "1b", 0.9493, 0.5, 0.649], ["Ca", "1a", 0.62, 0, 0.7482], ["Ca", "1b", 0.329, 0.5, 0.894], ["Ca", "1b", 0.8246, 0.5, 0.244], ["Si", "1a", 0.2434, 0, 0.7261], ["Si", "1a", 0.7327, 0, 0.4264], ["Si", "1b", 0.2084, 0.5, 0.2074], ["Si", "1b", 0.7077, 0.5, 0.9245]], "relaxed_in": "r²SCAN", "starting_structure": "a calculated one from the Materials Project"}, "values": {"gap_slope_with_pressure_meV_per_GPa": -31.5, "gap_slope_with_log_volume_eV": 1.11, "least_direct_gap_slope_with_log_volume_eV": 1.11, "hydrostatic_bulk_modulus_GPa": 35.3}, "ground_state": {"method": "r²SCAN", "program": "dft", "energy_above_hull_meV_per_atom": 4, "band_gap_eV": 0.67, "magnetic_order": "none"}, "notes_on_the_results": {"notes": ["With 2% less and more volume (steps of 0.02 in ln V), and the shape and atoms relaxed, the pressure changes by +0.73 and −0.68 GPa, which is a bulk modulus of 35.3 GPa. Each 1% of volume changes a by 0.40%, b by 0.29% and c by 0.31%, and the angles too.", "The r²SCAN gap changes by −23 meV when squeezed and by +22 meV when stretched, so dE/d ln V is 1.11 eV and dE/dP is −31.5 meV per GPa.", "The gap stays direct, so the least direct gap has nearly the same slope.", "The remaining notes are on the crystal's structure and ground state.", "At its size, the gap in r²SCAN is typically 20 to 40% too narrow, by our tests, and can be under half the real one."]}, "run_times": {"this_property": ["r²SCAN relaxation in a fixed cell, 7 runs (12 atoms, 96 k-points): from 14 s (1 step) to 27 s (4 steps) on 16 vCPUs (AMD EPYC), summing to 2.4 min.", "r²SCAN single point with band energies, 3 runs (12 atoms, 60 k-points, bands at 56 k-points): 13 to 17 s each on 16 vCPUs (AMD EPYC), summing to 46 s.", "Together these used 50 vCPU-minutes."]}}